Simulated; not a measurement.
{"property": "core-level binding energies and their shifts (XPS)", "surface": "bare C54-TiSi₂(001)", "species": "MoO2Cl2 (dichlorodioxomolybdenum), adsorbed whole. 1 of its O is bonded to 1 Ti of the surface; its Mo is bonded to 2 Si and 1 Ti of the surface; 2 of its Cl are each bonded to 1 Ti of the surface; 1 of its O is bonded to 1 Si and 1 Ti of the surface.", "structure_from": "r²SCAN+rVV10 in our DFT code relaxed it, after a search with a learned potential. It's the lowest structure found in which the adsorbate stays whole, but the search also met a lower product of a reaction. In that functional it lies at -5.53 eV from the clean slab and the free adsorbate.", "series": ["Core levels after adsorption of compounds of Mo on bare C54-TiSi₂(001), changing the ligands", "Core levels after adsorption of MoO2Cl2 on bare silicides and aluminides, changing the compound"], "slab": "The slab was cut from the bulk crystal, with 4 atomic layers. The lowest 2 are held at the bulk's places. Here its cell has 32 Ti, 64 Si, Mo, 2 O and 2 Cl in all, on 1.57 nm², which makes 0.64 of the added species per nm². This four-layer slab takes a slight (2×1) distortion, which is calculated and not a measured one. The clean face is metastable, as a rearranged form of a slab of 96 atoms lies about 1.1 eV lower in r²SCAN+rVV10.", "definition": "A binding energy is the energy that takes one electron out of that atom's core shell, with the other electrons relaxed and the nuclei held, as in the main line of an X-ray photoelectron spectrum (XPS). It counts from the Fermi level. For a shift from a gas, the clean face's work function is added. A shift is this line less the other, so that a positive one is a higher binding energy. Its initial-state part is the change in the depth of the shell's Kohn–Sham level without a hole, and its final-state part is the rest, which is negative where the hole is better screened. Satellites, multiplets and vibrations are left out.", "method": "Plane-wave PAW DFT in VASP 6.6.1, in r²SCAN, RPBE and PBEsol, all on that one structure, with a cutoff of 450 eV, real-space projectors, Gaussian smearing of 0.15 eV, a Γ-centred 3×3 mesh, and the Coulomb kernel cut off across the vacuum. The PAW files are Ti_sv, Si_GW, Mo_sv, O and Cl_GW. Each energy is the difference of two self-consistent total energies, with and without the hole (ΔSCF). The hole is spherical and has no spin, and the rest of the core is frozen. The runs have no spin. The electron goes to the Fermi level. Our own classical correction, for a charge and its mirror image with the calculated dipole, takes out the repulsion of the hole's periodic images. Charges are Bader's, from critic2, and count the hole's own. They're only a rough guide to a shift, since a hole makes its atom's basin swell, and the border between two atoms of one element moves easily. So a species' gain of Bader electrons overstates what the hole draws from the slab, most of all where its atom is bonded to the surface. A bond here is a distance within about 0.4 Å of the sum of two covalent radii.", "scale": "The calculation gives only differences, so each functional is made to match one measured line of each element, which no shift depends on: Mo 3d5/2 at 227.9 eV from the Fermi level in molybdenum (as given by the X-Ray Data Booklet); Cl 2p3/2 at 207.39 eV in HCl gas (as given by Beach, 1985); O 1s at 539.9 eV in H2O gas (as given by Ozaki et al., 2016); Ti 2p3/2 at 453.8 eV from the Fermi level in titanium (as given by the X-Ray Data Booklet); Si 2p3/2 at 107.1 eV in SiH4 gas (our estimate from the 107.3 eV that Ozaki et al., 2016 give for Si 2p, which we take for the doublet's centre).", "known_errors": "Our lab check was on faces of metals, clean and with atoms or small molecules. r²SCAN missed 19 measured shifts of the substrate's own top atoms by 0.07 eV on average, or 20% of their mean size (RPBE by 0.06 eV and PBEsol by 0.06 eV), and by 0.1 at most, and had the right sign in 15 of the 15 of 0.2 eV or more. It missed 34 binding energies by 0.20 eV on average, or 0.05% (RPBE by 0.26 eV and PBEsol by 0.27 eV), and by 0.7 at most. In a change of those from one species or surface to another it missed by 0.29 eV, or 23% of the changes' mean size. That met our own marks. It had no case like this one, with such a species on this sort of substrate, so these values' errors may be larger. A transition metal's own line in a compound is less sure: r²SCAN missed 6 measured shifts of Ti, Cr, Fe and Co between gases by 0.45 eV on average, or 18% (HSE06 by 0.30 eV). The scale of Mo and Ti is set in a metallic crystal, and carries over to other materials less well. On such scales r²SCAN's binding energies of gases were off from measurements by -0.1 to +0.1 eV for Sn, -1.2 to -0.3 eV for Ti, -1.1 to -0.3 eV for Cr, +0.3 to +0.4 eV for Fe and +0.2 to +0.9 eV for Co (at most 0.3%), and no other element was tested. A distance between such a line and another element's has that error too, and shifts between like compounds should be surer. On the molecules by which we chose the PAW files, r²SCAN's shifts differed on average from those of all-electron PySCF, whose whole core relaxes, by 0.17 eV for Mo (3%; 4 molecules; 0.04 eV in the final-state part alone), 0.09 eV for Cl (3%; 7 molecules; 0.03 eV in the final-state part alone), 0.03 eV for O (2%; 8 molecules; 0.05 eV in the final-state part alone), 0.09 eV for Ti (3%; 3 molecules; 0.10 eV in the final-state part alone) and 0.18 eV for Si (7%; 6 molecules; 0.11 eV in the final-state part alone). In tests on Al, Cu or Ru, a line moved by 0.02 eV on average and 0.07 at most with the holes twice as far apart, at the same coverage (6 holes, in PBEsol); by 0.01 eV on average and 0.02 at most with a finer k-mesh (6 holes, in PBEsol); by 0.04 eV on average and 0.14 at most with a cutoff of 600 eV and exact projectors (6 holes, in r²SCAN). At the top of a tall species the holes' distance moved one by 0.11 eV. No thicker slab of a metal was tested. No shift of a surface species from a free molecule was checked against measurements, and such a one also has the error of the face's vacuum level. The lines are for this coverage, and include the field of the species in the other cells. In three PBEsol tests outside metals, a quarter of the coverage moved a line by 0.14 to 0.37 eV, or 14 to 27% of the species' change to the vacuum level. A line also depends on its structure: bonds 0.02 Å shorter moved one molecule's Hf 4f by 0.22 eV.", "doubts_on_the_structure": ["It counts as whole, but has 1 Mo–O and 1 Mo–Cl bonds stretched by over 18%, and so has gone part of the way to a reaction."], "not_calculated": "The lines of 1 further sort of atom in or beside the species.", "substrate": {"about": "Its own lines are of a hole in a supercell of 108 atoms of the bulk crystal, at the slab's calculated lattice. The scales' crystals have lattices of their own, so even a pure metal's line can differ a little from the one that sets its scale.", "binding_energy_eV": {"Ti 2p3/2": {"r²SCAN": 453.35, "RPBE": 453.39, "PBEsol": 453.36}, "Si 2p3/2": {"r²SCAN": 98.97, "RPBE": 99.08, "PBEsol": 99.16}}, "clean_face's_work_function_eV": {"r²SCAN": 3.76, "RPBE": 3.66, "PBEsol": 3.84}, "work_function_with_the_species_in_r²SCAN_eV": 4.26}, "lines": [{"line": "Mo 3d5/2", "atom": "Mo1", "which_is": "Mo in MoO2Cl2, bonded to 2 O and 2 Cl, and to 2 Si and Ti of the surface", "atoms_like_it_with_itself": 1, "bond_lengths_ang": {"O": [1.86, 2.13], "Cl": [2.47, 2.68], "surface Si": [2.35, 2.43], "surface Ti": [3.05]}, "height_over_the_clean_face's_outermost_heavy_atom_ang": 1.8, "binding_energy_eV": {"r²SCAN": 228.4, "RPBE": 228.32, "PBEsol": 228.31}, "shifts": [{"from": "free MoO2Cl2's Mo bonded to 2 O and 2 Cl", "eV": {"r²SCAN": -7.46, "RPBE": -7.17, "PBEsol": -6.99}, "initial-state_part_in_r²SCAN_eV": -3.32, "final-state_part_in_r²SCAN_eV": -4.14}], "in_r²SCAN": {"bader_charge_without_and_with_the_hole_e": [0.95, 0.57], "species'_gain_of_bader_electrons_with_the_hole": 1.23, "correction_for_the_hole's_images_already_included_eV": 0.0}}, {"line": "Cl 2p3/2", "atom": "Cl2", "which_is": "Cl in MoO2Cl2, bonded to Mo, and to Ti of the surface", "atoms_like_it_with_itself": 2, "bond_lengths_ang": {"Mo": [2.68], "surface Ti": [2.68]}, "height_over_the_clean_face's_outermost_heavy_atom_ang": 2.3, "binding_energy_eV": {"r²SCAN": 198.61, "RPBE": 198.62, "PBEsol": 198.69}, "shifts": [{"from": "free MoO2Cl2's Cl bonded to Mo", "eV": {"r²SCAN": -4.17, "RPBE": -4.15, "PBEsol": -4.04}, "initial-state_part_in_r²SCAN_eV": -1.62, "final-state_part_in_r²SCAN_eV": -2.55}], "in_r²SCAN": {"bader_charge_without_and_with_the_hole_e": [-0.67, -0.05], "species'_gain_of_bader_electrons_with_the_hole": 0.53, "range_of_the_like_atoms'_initial-state_shifts_from_this_one_eV": [0.0, 0.25], "correction_for_the_hole's_images_already_included_eV": -0.01}}, {"line": "O 1s", "atom": "O3", "which_is": "O in MoO2Cl2, bonded to Mo, and to Si and Ti of the surface", "atoms_like_it_with_itself": 1, "bond_lengths_ang": {"Mo": [2.13], "surface Si": [1.75], "surface Ti": [2.21]}, "height_over_the_clean_face's_outermost_heavy_atom_ang": 1.4, "binding_energy_eV": {"r²SCAN": 530.03, "RPBE": 530.03, "PBEsol": 530.24}, "shifts": [{"from": "free MoO2Cl2's O bonded to Mo", "eV": {"r²SCAN": -4.6, "RPBE": -4.56, "PBEsol": -4.38}, "initial-state_part_in_r²SCAN_eV": -1.97, "final-state_part_in_r²SCAN_eV": -2.63}], "in_r²SCAN": {"bader_charge_without_and_with_the_hole_e": [-1.39, -0.9], "species'_gain_of_bader_electrons_with_the_hole": 0.63, "correction_for_the_hole's_images_already_included_eV": 0.0}}, {"line": "O 1s", "atom": "O4", "which_is": "O in MoO2Cl2, bonded to Mo, and to Ti of the surface", "atoms_like_it_with_itself": 1, "bond_lengths_ang": {"Mo": [1.86], "surface Ti": [1.87]}, "height_over_the_clean_face's_outermost_heavy_atom_ang": 2.0, "binding_energy_eV": {"r²SCAN": 529.8, "RPBE": 529.82, "PBEsol": 530.01}, "shifts": [{"from": "free MoO2Cl2's O bonded to Mo", "eV": {"r²SCAN": -4.83, "RPBE": -4.77, "PBEsol": -4.61}, "initial-state_part_in_r²SCAN_eV": -1.9, "final-state_part_in_r²SCAN_eV": -2.93}], "in_r²SCAN": {"bader_charge_without_and_with_the_hole_e": [-1.02, -0.71], "species'_gain_of_bader_electrons_with_the_hole": 0.83, "correction_for_the_hole's_images_already_included_eV": 0.0}}, {"line": "Ti 2p3/2", "atom": "Ti5", "which_is": "surface Ti bonded to 8 Si, and to Cl and Mo of the species", "atoms_like_it_with_itself": 1, "bond_lengths_ang": {"Si": "2.57 to 2.86", "species Cl": [2.42], "species Mo": [3.05]}, "height_over_the_clean_face's_outermost_heavy_atom_ang": 0.0, "binding_energy_eV": {"r²SCAN": 453.99, "RPBE": 453.97, "PBEsol": 453.94}, "shifts": [{"from": "the substrate's own line", "eV": {"r²SCAN": 0.64, "RPBE": 0.58, "PBEsol": 0.58}, "initial-state_part_in_r²SCAN_eV": 0.91, "final-state_part_in_r²SCAN_eV": -0.27}], "in_r²SCAN": {"bader_charge_without_and_with_the_hole_e": [1.34, 0.93], "correction_for_the_hole's_images_already_included_eV": 0.0}}, {"line": "Si 2p3/2", "atom": "Si6", "which_is": "surface Si bonded to Si and 4 Ti, and to O and Mo of the species", "atoms_like_it_with_itself": 1, "bond_lengths_ang": {"Si": [2.48], "Ti": [2.5, 2.54, 2.65, 2.86], "species O": [1.75], "species Mo": [2.35]}, "height_over_the_clean_face's_outermost_heavy_atom_ang": -0.1, "binding_energy_eV": {"r²SCAN": 99.55, "RPBE": 99.59, "PBEsol": 99.64}, "shifts": [{"from": "the substrate's own line", "eV": {"r²SCAN": 0.57, "RPBE": 0.51, "PBEsol": 0.48}, "initial-state_part_in_r²SCAN_eV": 0.35, "final-state_part_in_r²SCAN_eV": 0.22}], "in_r²SCAN": {"bader_charge_without_and_with_the_hole_e": [0.45, -0.23], "correction_for_the_hole's_images_already_included_eV": 0.0}}, {"line": "Ti 2p3/2", "atom": "Ti7", "which_is": "surface Ti bonded to 8 Si, and to O of the species", "atoms_like_it_with_itself": 2, "bond_lengths_ang": {"Si": "2.65 to 2.87", "species O": [1.87]}, "height_over_the_clean_face's_outermost_heavy_atom_ang": 0.1, "binding_energy_eV": {"r²SCAN": 454.18, "RPBE": 454.15, "PBEsol": 454.11}, "shifts": [{"from": "the substrate's own line", "eV": {"r²SCAN": 0.82, "RPBE": 0.76, "PBEsol": 0.75}, "initial-state_part_in_r²SCAN_eV": 0.95, "final-state_part_in_r²SCAN_eV": -0.13}], "in_r²SCAN": {"bader_charge_without_and_with_the_hole_e": [1.47, 1.07], "range_of_the_like_atoms'_initial-state_shifts_from_this_one_eV": [0.0, 0.24], "correction_for_the_hole's_images_already_included_eV": 0.0}}, {"line": "Ti 2p3/2", "atom": "Ti8", "which_is": "surface Ti bonded to 8 Si, and to Cl of the species", "atoms_like_it_with_itself": 1, "bond_lengths_ang": {"Si": "2.61 to 2.86", "species Cl": [2.68]}, "height_over_the_clean_face's_outermost_heavy_atom_ang": 0.1, "binding_energy_eV": {"r²SCAN": 454.1, "RPBE": 454.07, "PBEsol": 454.04}, "shifts": [{"from": "the substrate's own line", "eV": {"r²SCAN": 0.75, "RPBE": 0.68, "PBEsol": 0.68}, "initial-state_part_in_r²SCAN_eV": 1.1, "final-state_part_in_r²SCAN_eV": -0.35}], "in_r²SCAN": {"bader_charge_without_and_with_the_hole_e": [1.31, 0.92], "correction_for_the_hole's_images_already_included_eV": 0.0}}], "agreement_of_the_functionals": {"shifts_whose_sign_they_agree_on": 8, "shifts_whose_sign_they_disagree_on": 0, "their_mean_span": "0.17 eV, or 6% of the shifts' mean size"}, "clean_face's_top_atoms'_binding_energies_in_r²SCAN_eV": ["Si bonded to 2 Si and 4 Ti, 0.1 Å deep: 99.04", "Ti bonded to 8 Si, 0.1 Å deep: 453.74", "Ti bonded to 10 Si, 2.2 Å deep: 453.35", "Ti bonded to 10 Si, 2.1 Å deep: 453.68", "Si bonded to 2 Si and 5 Ti, 2.2 Å deep: 99.11"], "structure": {"about": "In Å, with z along the outward normal. The atoms with lines are numbered, and the rest of the species and the slab's nearest atoms follow.", "cell_ang": [[12.547, 0.0, 0.0], [-1.763, 12.492, 0.0], [0.0, 0.0, 19.0]], "atoms": ["Mo1 0.00 0.00 0.00", "Cl2 -2.57 0.59 0.50", "O3 2.02 -0.56 -0.38", "O4 0.32 1.83 0.15", "Ti5 -0.56 -2.40 -1.80", "Si6 1.31 -0.24 -1.94", "Ti7 0.35 2.21 -1.69", "Ti8 -4.07 0.68 -1.73", "Cl -0.49 -2.34 0.62", "Ti 3.77 -0.82 -1.70", "Si -1.46 0.00 -1.94", "Si 0.80 1.03 -4.01", "Ti 1.68 -1.65 -3.97", "Si -0.99 -1.15 -4.01", "Si -0.09 -3.75 -3.97", "Si -4.95 3.14 -1.90", "Si -3.33 -1.82 -1.95", "Si -3.67 -0.58 -4.00", "Si -4.59 1.97 -3.99", "Si -0.12 3.58 -3.96", "Si 3.06 1.81 -1.92", "Si -5.99 -1.26 -1.79", "Si -2.25 -4.62 -1.92", "Si 2.12 4.37 -1.90", "Si -6.83 1.11 -1.80", "Si 0.32 -5.09 -1.84", "Si 2.17 -3.15 -1.97", "Si -0.53 4.92 -1.84", "Si -2.39 2.99 -1.95", "Si 3.43 0.48 -3.97", "Ti -1.88 1.49 -3.95", "Ti -2.82 -3.21 -4.00", "Ti -6.39 -0.07 -4.03"]}, "run_times": ["the ground state of a slab in VASP, in PBEsol and then RPBE and then r²SCAN (101 atoms): 2,594 s on 16 vCPUs (Intel Xeon).", "a core hole of a slab in VASP, in PBEsol and then RPBE and then r²SCAN, 8 runs (101 atoms): 1,909 to 6,053 s each on 16 vCPUs (AMD EPYC, Intel Xeon)."]}